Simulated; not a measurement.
{"formula": "La2Pt3SnGe4", "space_group": "P-4m2", "property": "Mössbauer parameters", "of": {"nucleus": "119Sn"}, "method": {"name": "r²SCAN", "program": "dft", "known_error": "In our tests its isomer shifts missed 27 measured ones by 0.12 mm/s on average, and its splittings were typically a quarter off, and too large for tin(II)."}, "notes": ["The parameters are for atoms at rest. Velocities are for the γ ray of 23.87 keV. The splitting has the sign of eQVzz, for the excited level's tabulated quadrupole moment Q of −132 mb (Stone, IAEA, INDC(NDS)-0833, 2021).", "The isomer shift is against CaSnO₃ or SnO₂, from the density at the nucleus by a straight line that is fitted to the measured shifts of 27 sites. How well it ranks similar crystals hasn't been tested.", "Spin–orbit coupling is left out, which can move the gradients at and beside Pt and Sn. In our tests it moved some heavy elements' by next to nothing, and Bi's in Bi₂Se₃ by over half."], "values": {"sites": {"Sn": {"isomer_shift_mm_per_s": 2.07, "quadrupole_splitting_mm_per_s": 1.49, "Vzz_1e21_V_per_m2": -18.0, "asymmetry": 0, "Vzz_axis": "along c"}}}, "structure": {"cell": {"a": 4.431, "c": 10.414}, "sites": [["La", "2g", 0, 0.5, 0.2629], ["Pt", "1a", 0, 0, 0], ["Pt", "2g", 0, 0.5, 0.6156], ["Sn", "1b", 0.5, 0.5, 0], ["Ge", "1c", 0.5, 0.5, 0.5], ["Ge", "1d", 0, 0, 0.5], ["Ge", "2g", 0, 0.5, 0.8507]], "relaxed_in": "r²SCAN", "starting_structure": "a calculated one from the Alexandria database"}, "ground_state": {"method": "r²SCAN", "program": "dft", "energy_above_hull_meV_per_atom": 52, "magnetic_order": "none"}, "notes_on_the_results": {"notes": ["By Löwdin's projections, Sn's valence shell holds 1.31 s and 2.55 p electrons, of which the p orbital along the axis of Vzz holds 0.93 electrons, and the two across it 0.81 each on average. These counts move charge from anions to cations, so they compare only between sites with like neighbours, and to about 0.03 electron. In our tests an imbalance of under 0.2 electron followed the gradient poorly. In a few test crystals an s electron was worth about +3.6 mm/s of shift, and a p electron −0.4."]}, "run_times": {"this_property": ["r²SCAN single point with electric field gradients, 2 runs (10 atoms): 17 s (968 k-points) and 31 s (1,960 k-points) on 16 vCPUs (AMD EPYC).", "r²SCAN single point (10 atoms, 432 k-points): 48 s on 4 vCPUs (AMD EPYC).", "Together these used 16 vCPU-minutes."]}}